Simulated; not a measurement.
{"formula": "KCuPaS3", "space_group": "Cmcm", "property": "magnetic ordering temperature, exchange couplings and magnons", "method": {"name": "r²SCAN linear response, with a classical Monte Carlo", "program": "The DFT code and UppASD 6.0.2", "known_error": "Our tests had too few crystals with such spins to give its error."}, "notes": ["The spins are turned slightly, with all the electrons free to relax, and the energy is mapped on E = −Σ J e·e over pairs of unit vectors, so a positive J favours parallel spins.", "The response is on a k-mesh of 48 points, with 252 empty bands and a smearing of 0.05 eV.", "The Curie–Weiss temperature is much rougher than an ordering temperature, and can have the wrong sign where couplings compete.", "With the same couplings, quantum spins S would have mean-field and Curie–Weiss temperatures (S + 1)/S times as large as these classical ones.", "The remaining notes are on the crystal's structure and ground state.", "Few compounds of Pa have been made, so a missing competing phase is likelier than usual.", "A partly filled 5f shell has several states in r²SCAN, and a calculation can end in one that is up to 0.1 eV per atom above the lowest, with another gap and another ranking of the magnetic orders.", "r²SCAN puts the filled 5f levels of protactinium too high and the empty ones too low, so the real gap may be much wider than r²SCAN's.", "With spin–orbit coupling a gap in r²SCAN is usually too narrow, so it needn't be nearer the real one than the gap without.", "r²SCAN can choose the wrong magnetic order, or give one to a crystal that really has none."], "caution": "Some of these results are doubtful; see the notes after them.", "values": {"neel_temperature_K": null}, "structure": {"cell": {"a": 4.031, "b": 13.91, "c": 10.442}, "sites": [["K", "4c", 0, 0.2566, 0.25], ["Cu", "4c", 0, 0.5325, 0.25], ["Pa", "4a", 0, 0, 0], ["S", "4c", 0, 0.9378, 0.25], ["S", "8f", 0, 0.3754, 0.5665]], "relaxed_in": "r²SCAN", "starting_structure": "a calculated one from the Open Quantum Materials Database"}, "ground_state": {"method": "r²SCAN", "program": "dft", "energy_above_hull_meV_per_atom": 0, "magnetic_order": "antiferromagnetic"}, "notes_on_the_results": {"notes": ["Because of the f moments of Pa, none of the figures below is given as a value.", "In this calculation it is an insulator. Its spins are Pa 1.01 μB, with what they induce around them. Spin–orbit coupling is left out, and the functional describes the f moments of Pa badly, so what follows may be far from the truth.", "The chief couplings in meV, each with the first atom's number of such neighbours and how their spins lie: Pa–Pa −0.95 (2 at 4.03 Å, opposed), −0.75 (2 at 5.22 Å, opposed), +0.18 (4 at 6.60 Å, parallel), +0.02 (4 at 7.24 Å, half opposed), −0.11 (2 at 8.06 Å, parallel).", "All of one atom's couplings add up to: Pa +3.95 meV. In such a sum each counts as positive where it favours this order. The model fades them out between 7 and 14 Å, and each sum is of the faded ones, though the chief couplings are given whole. In the model, parallel spins lie 3.4 meV per spin above this order, with the structure held.", "In the model this order is stable against every small turn, so no spiral, canting or other order lies lower.", "In a classical Monte Carlo (UppASD) it orders at 6.0 K, against 15 K in mean field. In one direction its order has next to no stiffness, since its layers or chains are hardly coupled or since couplings cancel, and a lone layer or chain of such spins never quite orders. So the Monte Carlo's figure is only an estimate: the temperature at which the order spreads across the finite sample that was simulated, or across one of its layers. Whether and where the real crystal orders would depend on its anisotropy and on quantum fluctuations, which are left out. The Curie–Weiss temperature is −11 K for these classical spins.", "Magnons, by UppASD's linear spin-wave theory without anisotropy: their band is 9.8 meV wide, and long waves travel at 4.3 km/s in the fastest direction. The long waves' speed in the slowest direction couldn't be settled.", "In our tests this response put near neighbours' couplings up to about 4 meV too far in favour of the order that it started from. With couplings as weak as these, that can decide whether the order is stable, and raise its temperature and its magnons' energies and speeds.", "The remaining notes are on the crystal's structure and ground state.", "The ground state's moments on protactinium are the spins alone, without the orbital moments that spin–orbit coupling brings. The real moments on protactinium, and their order, may be quite different, or they may vanish."]}, "run_times": {"this_property": ["r²SCAN single point (24 atoms, 36 k-points, spin-polarised, light settings): 29 s on 16 vCPUs (Intel Xeon).", "r²SCAN single point with exchange couplings (24 atoms, 48 k-points, spin-polarised): 12 min on 32 vCPUs (Intel Xeon).", "UppASD, classical Heisenberg Monte Carlo temperature scan with the model's ground state and spin waves (4 spins and 168 couplings per cell, supercells of some thousands of spins): 20 s on 16 vCPUs (Intel Xeon).", "Together these used 6.6 vCPU-hours."]}}